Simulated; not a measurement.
{"formula": "Tl2Cu3Br8", "space_group": "C2/m", "property": "orbital make-up of the electronic states", "method": {"name": "r²SCAN+U+rVV10 (U = 3 eV on Cu), with Löwdin's projections of the states", "program": "our DFT code", "known_error": "In our tests on eleven compounds of Cr to Ni, VASP's U, which acts on other orbitals than our DFT code's, gave the d states 1 to 9 points more of the valence edge, in one made the lowest empty state another band's, and moved the d states' centre up by up to 0.4 eV and the anion's p down by up to 0.6 in the five where those were compared, while another choice of orbitals often changes a share by 10 to 60% of itself."}, "notes": ["Our DFT code projects the states on free atoms' orbitals, made orthogonal by Löwdin's method, and our own script averages over energy, so counts and shares are approximate.", "A shell's centre is the mean energy of the middle 80% of its filled states, over all its element's atoms, and its marks are the means around their 10% and 90% points. Its count includes its share of the bonds, so a formally empty shell has one too.", "Energies are from the Fermi level, and states are counted down to −12 eV, or −17 for Tl 6s, Tl 6p and Br 4p. A shell may have gaps between its marks, so its centre is a mean and needn't be a level. Weight in a distant band can pull a mark far out, and the centre too.", "The U lowers the filled states of the shell that it acts on and raises the empty ones, so these figures depend on its size.", "Densities of states are of both spins, and are converged to about 5%, except beside narrow peaks and in dips. Those at the Fermi level are averaged over about 0.1 eV, so beside a steep edge they take in its tail.", "The rest of the states lies in shells that aren't named, such as most elements' outer s, or in no orbital, as between the atoms. Most metals' empty p shells aren't projected on, so their neighbours' counts and shares take in part of that weight.", "These states are calculated without spin–orbit coupling, which would split Br 4p and Tl 6p."], "caution": "The crystal's structure or ground state is in some doubt; see the notes after the results.", "values": {"filled_shells": {"Tl 6s": {"electrons_per_atom": 1.5, "centre_eV": -5.18, "lower_mark_eV": -7.5, "upper_mark_eV": -0.8}, "Tl 6p": {"electrons_per_atom": 1.2, "centre_eV": null, "lower_mark_eV": null, "upper_mark_eV": -1.7}, "Cu 3d": {"electrons_per_atom": 9.8, "centre_eV": -2.23, "lower_mark_eV": -3.8, "upper_mark_eV": -0.8}, "Br 4p": {"electrons_per_atom": 5.3, "centre_eV": -2.79, "lower_mark_eV": -4.8, "upper_mark_eV": -0.9}}, "states_at_the_fermi_level_per_eV_per_atom": 0.34, "mean_states_per_eV_per_atom_in_ranges_from_the_fermi_level": {"−1.5 to 0 eV": 1.04, "−0.3 to 0 eV": 0.34, "0 to 0.3 eV": 0.36, "0 to 1.5 eV": 0.15}, "shares_at_the_fermi_level_percent": {"Br 4p": 57, "Tl 6s": 26, "Cu 3d": 12, "Tl 6p": 1, "the rest": 4}, "states_at_the_fermi_level_per_eV_per_atom_of_its_element": {"Tl 6s": 0.57, "Tl 6p": 0.018, "Cu 3d": 0.18, "Br 4p": 0.31}}, "structure": {"cell": {"a": 13.786, "b": 8.187, "c": 6.423, "beta": 105.51}, "sites": [["Tl", "4i", 0.2475, 0, 0.5252], ["Cu", "2a", 0, 0, 0], ["Cu", "4h", 0, 0.3336, 0.5], ["Br", "4i", 0.1334, 0, 0.8185], ["Br", "4i", 0.3734, 0, 0.2365], ["Br", "8j", 0.1006, 0.2382, 0.2631]], "relaxed_in": "r²SCAN+U+rVV10 (U = 3 eV on Cu)", "starting_structure": "a calculated one from the Alexandria database"}, "ground_state": {"method": "r²SCAN+U+rVV10", "program": "our DFT code", "energy_above_hull_meV_per_atom": 92, "magnetic_order": "none"}, "notes_on_the_results": {"notes": ["Part of Tl 6p lies far down, among the s bands, which pull its lower mark down to −15.4 eV, and can pull its centre too, which comes out at −6.43 eV, so neither is given as a value.", "Within 1.5 eV of the Fermi level the density of states, per eV and atom and averaged over about 0.1 eV, is highest (2.17) at −1.25 eV. It stays above half of that from −1.93 to −1.07 eV, which reaches beyond those 1.5 eV. Within 1.5 eV of the Fermi level it is lowest (0.000) at the upper end of that range.", "The remaining notes are on the crystal's structure and ground state.", "The crystal's relaxation moved far from the starting structure.", "The crystal comes out as a metal with its U, which suits insulators: a U favours moments, and an order of charges or orbitals that would open a gap can be missed."]}, "run_times": {"this_property": ["Our DFT code, r²SCAN+U+rVV10 single point with density of states (13 atoms, 150 k-points, 1,100-point k-mesh for the density of states): 92 s on 16 vCPUs (Intel Xeon)."]}}